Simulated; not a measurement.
{"property": "capture of carriers at a defect's level", "host": "silicon", "formula": "Si", "space_group": "Fd-3m", "defect": "Pt on a site of Si next to Sn on a site of Si", "symbol": "Pt_Si–Sn_Si", "level": "(+2/+1)", "series": ["Capture at the levels of Pt_Si–Sn_Si in silicon", "Capture at the (+2/+1) level of Pt_Si in silicon, alone and with a neighbouring defect", "Capture at the (+2/+1) level of Sn_Si in silicon, alone and with a neighbouring defect"], "method": "Every value is calculated by DFT, and not measured, in our plane-wave PAW DFT code. Each is under its method's name: the screened hybrid HSE06; DD-r²SCAN, which is r²SCAN with a share of 1/ε∞ = 0.089 of unscreened exact exchange; the middle-range hybrid HISS; or plain r²SCAN, whose gap is too narrow. The cell has 216 sites, on r²SCAN's lattice, with a shifted 2×2×2 k-mesh and smooth cutoffs centred on 330 eV (HSE06 and HISS) and 570 eV (DD-r²SCAN and r²SCAN). Each charge's start came from a search of many sites, shapes and spins in r²SCAN and HSE06, on an earlier build. HSE06 relaxed those starts. To find two states that a downhill path joins, one charge's structure is then given the other charge and relaxed. Each method relaxed both states at those spins, and followed each along the line through the minima, with closed shells kept unpolarised. Lower electronic states were searched for at both minima's structures, and not at the other points. The points take a looser SCF tolerance than the default, which moved a test's energy by under 0.2 meV. Where the carrier leaves its orbital on the defect, the difference of the two curves is extended as a straight line. Levels have Kumagai and Oba's correction (Phys. Rev. B 89, 195205), and count from that method's own band edges. Cross-sections follow Alkauskas, Yan and Van de Walle (Phys. Rev. B 90, 075202), on each method's anharmonic curves. All take HSE06's electron–phonon coupling with the bands within 26 meV of the edge, uncorrected for the cell's charge, and a point charge's Sommerfeld factor at HSE06's harmonic mean mass. That analysis is by our own code. There is no spin–orbit coupling, dispersion term, vibrational entropy or narrowing of the gap by vibrations.", "lab_check": {"result": "This kind missed most of the marks that were set before it was compared with measurements. Only its levels passed. The figures are HSE06's, mostly for Si, Ge and GaN, and no gate oxide or silicon nitride was checked.", "levels": "Passed in HSE06 and DD-r²SCAN, and missed in the other two. 55 of 57 were found, and missed by 0.13 eV on average (10% of the gap), and by up to 0.67. DD-r²SCAN's missed by 0.13, HISS's by 0.18 and r²SCAN's by 0.28. Differences within a host missed by 0.14 eV, which is 90% of their mean size, though those over 0.2 eV had the right sign in 93% of pairs. The only three in oxides (Ga₂O₃ and ZnO) were all about 0.4 eV too shallow (34 to 71% of their depth). HSE06's gaps of GaN and AlN are 8% too narrow, and the other hybrids' 5 to 16% too wide. Oxides' gaps may be further off.", "relaxation_energies": "Missed. 20 were too large by 0.17 eV on average (53% of the measured mean), as an offset and not a factor, and the other hybrids' were larger still. In GaN about 0.07 eV of that comes from how the measured ones are defined. Changes within a host were good to 28%, and those over 0.1 eV had the right sign in 96% of pairs. Ten phonon energies were 37% too low, largely as they leave out the ions beyond the cell.", "light": "Missed. All 16 energies were too low, by 0.45 eV on average (17%; DD-r²SCAN's missed by 12% and HISS's by 11%) and by up to 1.3 in ZnO, though changes over 0.2 eV within a host all had the right sign. Ten widths in GaN were within 11% on average, but their order was unreliable.", "cross_sections": "Missed badly. 30 of 44 got a value. The 16 that release under three times their relaxation energy were off by a median factor of 10, and by up to 10⁵. The other 14 were off by a median factor of about 6,000, and by up to 10¹⁰ or more, nearly all too low, as were all 7 at attractive centres.", "barriers": "Missed. The cross-sections' own had a value for only 11, which missed by 0.02 eV on average, or as much as their size. Of the 16 classical barriers on the curves, 8 were under 0.1 eV, and the rest were 0.12 to 2.3 eV. So a high barrier or a small cross-section here doesn't show that the real capture is slow."}, "known_error": "A random sample, of 69 levels of 25 defects, was repeated in HSE06 in a cell about twice as large, at one k-point. In gaps over 2 eV the levels moved by 0.3% of the gap on average, the relaxation energies by 1.5% of their mean and the barriers by 5% of theirs. In narrower gaps those were 1.3%, 7% and 27%, the last mostly in a few cases. Cross-sections typically moved under twofold, but at worst by over 10⁵ (in Ge). By the later, fuller set of those repeats, about one in nine distances between the minima, and one in seven Huang–Rhys factors, moved by 10% or more. Searching 26 crossings in all coordinates changed their barriers by about 20% of their mean, and lowered 5 by over 0.1 eV. In a small cell, VASP's HSE06 repeated 172 sums of the two relaxation energies to 0.3% of their mean in the wider gaps, and to 0.5% in the narrower. In one more it ended in another electronic state, and was 55% higher. A barrier that rests on an extended curve is rough. Searching 61 defects again, with three times the random moves, found a lower state at 7 of their 183 stable charges (4%).", "definitions": "Q is the mass-weighted distance along the straight line from the higher charge's minimum (x = 0) to the lower's (x = 1). A charge's relaxation energy is its energy at the other's structure above its own minimum. Its phonon energy is from the cell's curvature along Q about that minimum, and its Huang–Rhys factor counts the phonons in its relaxation. A barrier on the curves is the least classical energy at which the two states meet, with the carrier at its band's edge. Tunnelling or a crossing off the line can make a real activation energy far lower, and a repulsive centre's field adds to it. Marcus's is (released − λ)²/4λ, for the mean relaxation energy λ, where the two are within twofold. A capture is inverted if it releases more than the final charge's relaxation energy. Light's energies are vertical ones, between the level and that band's edge. They're given where they lie in the gap and both charges keep the carrier on the defect, and don't show that it glows. A width is at half height, for a Gaussian. It takes one vibration along the line for all those in the cell, and so is narrower than they would give wherever soft and stiff ones both take part. A cross-section is for direct capture by many phonons alone, into one final structure, and is the coefficient over √(3kT/m), with the density-of-states mass. It leaves out capture through excited or hydrogen-like states, other vibrations, Auger capture and light, so a real one can be far larger. The carrier is taken to be in its band, though many oxides trap holes by themselves. A host's atom between the sites, with an empty site beside it, has sometimes just swung aside by about 1 Å, with its bonds whole. A small v is a vacancy.", "notes_with_values_in_HSE06_unless_they_name_another_method": ["Some of these results are doubtful; see the notes after them."], "band_gap_eV": {"HSE06": 1.14, "DD-r²SCAN": 1.15, "HISS": 1.42, "r²SCAN": 0.77}, "level_above_valence_band_eV": {"HSE06": 0.04, "DD-r²SCAN": 0.04, "HISS": 0.09, "r²SCAN": -0.06}, "distance_between_the_minima_u½Å": {"HSE06": 2.57, "DD-r²SCAN": 2.37, "HISS": 2.61, "r²SCAN": 2.21}, "longest_move_of_an_atom_Å": {"HSE06": 0.13, "DD-r²SCAN": 0.12, "HISS": 0.13, "r²SCAN": 0.11}, "states": [{"charge": 2, "net_spin_μB": 0, "structure_in_HSE06": "One Pt lies on a 4-fold site of Si, with 3 Si at 2.36 Å and 1 Sn at 2.60 Å. One Sn lies on a 4-fold site of Si, with 3 Si at 2.55 Å and 1 Pt at 2.60 Å. Those two atoms are 2.60 Å apart.", "relaxation_energy_eV": {"HSE06": 0.13, "DD-r²SCAN": 0.11, "HISS": 0.15, "r²SCAN": 0.09}, "phonon_energy_meV": {"HSE06": 13, "DD-r²SCAN": 14, "HISS": 14, "r²SCAN": 13}, "Huang_Rhys_factor": {"HSE06": 9.6, "DD-r²SCAN": 8.3, "HISS": 11.0, "r²SCAN": 7.0}}, {"charge": 1, "net_spin_μB": 1, "structure_in_HSE06": "One Pt lies 0.31 Å from a 4-fold site of Si, with 3 Si at 2.34 Å and 1 Sn at 2.60 Å. One Sn lies on a 4-fold site of Si, with 3 Si at 2.55 to 2.56 Å and 1 Pt at 2.60 Å. Those two atoms are 2.60 Å apart.", "relaxation_is_a_rough_one_from_an_extended_curve_in": "r²SCAN", "relaxation_energy_eV": {"HSE06": 0.14, "DD-r²SCAN": 0.13, "HISS": 0.17, "r²SCAN": 0.11}, "phonon_energy_meV": {"HSE06": 14, "DD-r²SCAN": 14, "HISS": 14, "r²SCAN": 14}, "Huang_Rhys_factor": {"HSE06": 11.0, "DD-r²SCAN": 9.4, "HISS": 12.0, "r²SCAN": 7.7}}], "electron_capture": {"reaction": "Pt_Si–Sn_Si(+2) + e⁻ → Pt_Si–Sn_Si(+1)", "centre": "attractive", "energy_released_eV": {"HSE06": 1.1, "DD-r²SCAN": 1.11, "HISS": 1.33, "r²SCAN": 0.84}, "barrier_rests_on_an_extended_curve_in": "HSE06, DD-r²SCAN, HISS and r²SCAN", "barrier_on_the_curves_eV": {"HSE06": 1.73, "DD-r²SCAN": 1.97, "HISS": 2.2, "r²SCAN": 1.54}, "Marcus's_barrier_eV": {"HSE06": 1.7, "DD-r²SCAN": 1.99, "HISS": 2.15, "r²SCAN": 1.38}, "emitted_light_eV": {"HSE06": 0.95, "DD-r²SCAN": 0.98, "HISS": 1.16}, "its_width_at_0_K_eV": {"HSE06": 0.1, "DD-r²SCAN": 0.1}, "doubts_on_the_cross_section": "In HSE06 the capture releases over three times its relaxation energy, where one vibration gives far too little, and other routes usually take over. An attractive centre often captures much faster through its hydrogen-like states.", "direct_multiphonon_cross_section_at_300_K_cm²": {"HSE06": "under 1e-24", "DD-r²SCAN": "under 1e-24", "HISS": "under 1e-24", "r²SCAN": "under 1e-24"}, "in_HSE06": {"coupling_eV_per_u½Å": 0.003, "coupling_taken_at": "Pt_Si–Sn_Si(+1)", "Sommerfeld_factor_at_300_K": 15.0}}, "hole_capture": {"reaction": "Pt_Si–Sn_Si(+1) + h⁺ → Pt_Si–Sn_Si(+2)", "centre": "repulsive", "energy_released_eV": {"HSE06": 0.04, "DD-r²SCAN": 0.04, "HISS": 0.09, "r²SCAN": -0.06}, "barrier_rests_on_an_extended_curve_in": "r²SCAN", "barrier_on_the_curves_eV": {"HSE06": 0.02, "DD-r²SCAN": 0.01, "HISS": 0.01, "r²SCAN": 0.07}, "Marcus's_barrier_eV": {"HSE06": 0.02, "DD-r²SCAN": 0.01, "HISS": 0.01, "r²SCAN": 0.07}, "absorbed_light_that_frees_the_carrier_eV": {"HSE06": 0.19, "DD-r²SCAN": 0.17, "HISS": 0.26}, "doubts_on_the_cross_section": "The coupling is that of one of several orbitals of nearly the same energy, so the carrier's own may differ.", "direct_multiphonon_cross_section_at_300_K_cm²": {"HSE06": 1.6e-16, "DD-r²SCAN": 1.7e-16, "HISS": 3.5e-16}, "its_range_among_the_hybrids_in_decades": 0.3, "in_HSE06": {"coupling_eV_per_u½Å": 0.014, "coupling_taken_at": "Pt_Si–Sn_Si(+2)", "Sommerfeld_factor_at_300_K": 0.042, "coefficient_at_300_K_cm³_per_s": 2.5e-09, "cross_section_cm²": {"150 K": 5.5e-17, "450 K": 2.3e-16}, "its_activation_energy_near_300_K_eV": 0.03}}, "agreement_between_methods": {"the_level_lies": {"in the gap's lower half": "HSE06, DD-r²SCAN and HISS", "outside the gap": "r²SCAN"}, "the_lower_barrier_on_the_curves_is": {"the hole's": "HSE06, DD-r²SCAN, HISS and r²SCAN"}, "the_electron's_capture_is": {"inverted": "HSE06, DD-r²SCAN, HISS and r²SCAN"}, "the_hole's_capture_is": {"not inverted": "HSE06, DD-r²SCAN, HISS and r²SCAN"}, "range_of_λ_among_the_hybrids_as_percent_of_its_mean": 26}, "atoms_in_HSE06": {"orbital_that_takes_the_carrier": "By Löwdin's projections at x = 0.5 and one k-point, which can make like atoms differ, it has 20% on Si1 (mostly p), 19% on Si3 (mostly p) and 12% on Pt1 (mostly d), and 16% on the half of the atoms that is furthest from the defect.", "bonds_and_near_distances_that_change_most_Å_from_+2_to_+1": ["Si8–Si1 2.370 → 2.328", "Si3–Si7 2.370 → 2.328", "Si10–Si8 2.377 → 2.346", "Si9–Si7 2.377 → 2.346", "Si10–Si12 2.365 → 2.348", "Si9–Si11 2.365 → 2.348"], "columns": "atom | place at x = 0, in Å from the defect's middle | move to x = 1, in Å | moments at x = 0 and 1, in μB", "nearest_atoms": ["Pt1 | -0.75 0.75 -0.75 | 0.01 0.00 -0.13 | 0.00 0.20", "Sn1 | 0.75 -0.75 0.75 | -0.05 0.05 -0.04 | 0.00 0.02", "Si1 | 0.77 2.03 -2.03 | 0.06 0.07 0.06 | 0.00 0.14", "Si2 | -2.03 2.03 0.77 | 0.06 -0.07 -0.06 | 0.00 0.03", "Si3 | -2.03 -0.77 -2.03 | -0.07 -0.06 0.07 | 0.00 0.13", "Si4 | 2.20 0.77 2.20 | -0.01 -0.01 -0.02 | 0.00 0.02", "Si5 | -0.77 -2.20 2.20 | 0.01 0.01 -0.02 | 0.00 0.02", "Si6 | 2.20 -2.20 -0.77 | -0.02 0.02 0.01 | 0.00 0.00", "Si7 | -3.36 -2.10 -0.59 | -0.06 -0.07 0.00 | 0.00 0.04", "Si8 | 2.10 3.36 -0.59 | 0.07 0.06 0.00 | 0.00 0.04", "Si9 | -4.71 -3.46 -2.00 | -0.04 -0.04 0.01 | 0.00 0.03", "Si10 | 3.46 4.71 -2.00 | 0.04 0.04 0.00 | 0.00 0.03", "Si11 | -6.07 -4.82 -0.62 | -0.02 -0.03 0.01 | 0.00 0.01", "Si12 | 4.82 6.07 -0.62 | 0.03 0.02 0.01 | 0.00 0.01"]}, "curves_in_HSE06": {"columns": "x | Q in u½Å | the cell's energy in eV above its own minimum, of Pt_Si–Sn_Si(+2) | of Pt_Si–Sn_Si(+1). Brackets mark a point that the curve leaves out, as one charge's electrons are changing their state there or before it, and a dash one that wasn't obtained.", "points": ["-4.05 | -10.42 | 2.569 | –", "-2.96 | -7.62 | 1.393 | –", "-1.98 | -5.08 | 0.611 | –", "-1.01 | -2.60 | 0.154 | (0.232)", "0.00 | 0.00 | 0.000 | 0.145", "0.25 | 0.64 | 0.009 | 0.082", "0.50 | 1.29 | 0.034 | 0.036", "0.75 | 1.93 | 0.074 | 0.009", "1.00 | 2.57 | 0.128 | 0.000", "1.98 | 5.09 | (0.458) | 0.140", "3.02 | 7.78 | (1.004) | 0.605", "4.06 | 10.45 | (1.838) | 1.421", "5.08 | 13.08 | (3.037) | 2.612"]}, "host_crystal": {"primitive_cell_Å": ["0.0000 2.7221 -2.7221", "-2.7221 -2.7221 0.0000", "0.0000 2.7221 2.7221"], "supercell_matrix": [[-3, -6, -3], [-3, 0, 3], [-3, 0, -3]], "nearest_image_Å": 16.3, "means_over_directions_in_HSE06": {"optical_permittivity": 11.22, "static_permittivity": 11.2}, "masses_of_one_band_and_valley_in_HSE06": {"electron": {"density_of_states": 0.32, "harmonic_mean": 0.26}, "hole": {"density_of_states": 0.57, "harmonic_mean": 0.22}}}, "notes_on_the_results": {"notes_with_values_in_HSE06_unless_they_name_another_method": ["In HISS the carrier changes its orbital on the defect between the minima. The curves keep to one orbital, so barriers beyond that change are less sure.", "In r²SCAN the level lies outside the gap, so one of the two charges would give up its carrier to a band."]}, "run_times": ["HSE06 relaxation and search for lower electronic states in our DFT code, 3 runs (216 atoms): 29 to 64 s each on one H100.", "HSE06 in our DFT code: both charges' relaxations, the points of both curves, and the searches for lower electronic states (216 atoms): 320 s on one H100.", "HSE06 relaxation of the perfect supercell, and band edges in the primitive cell, in our DFT code (216 atoms): 14 s on one H100.", "HSE06 electron–phonon couplings with the band edges in our DFT code (216 atoms): 263 s on one H100.", "DD-r²SCAN in our DFT code: both charges' relaxations, the points of both curves, and the searches for lower electronic states (216 atoms): 1,055 s on one H100.", "DD-r²SCAN relaxation of the perfect supercell, and band edges in the primitive cell, in our DFT code (216 atoms): 26 s on one H200.", "HISS in our DFT code: both charges' relaxations, the points of both curves, and the searches for lower electronic states (216 atoms): 421 s on one H100.", "HISS relaxation of the perfect supercell, and band edges in the primitive cell, in our DFT code (216 atoms): 37 s on one H200.", "r²SCAN in our DFT code: both charges' relaxations, the points of both curves, and the searches for lower electronic states (216 atoms): 5,710 s on 32 vCPUs (Intel Xeon).", "r²SCAN relaxation of the perfect supercell, and band edges in the primitive cell, in our DFT code (216 atoms): 57 s on 32 vCPUs (AMD EPYC)."]}